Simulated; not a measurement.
{"formula": "Pb5S2I6", "space_group": "C2/m", "property": "the gap and the moments in a hybrid functional", "method": {"name": "a hybrid functional, starting from the crystal as relaxed in r²SCAN+rVV10", "program": "dft", "settings": {"hybrid": "B3LYP"}, "run_in": "B3LYP", "as_run": ["The DFT code calculated the crystal as relaxed in r²SCAN+rVV10, with no atom moved, in B3LYP, which has 20% exact exchange at every range, with parameters fitted to molecules."], "in_general": "Bands and any moments are made self-consistent in the hybrid from the ground state's magnetic order, with atoms held and without spin–orbit coupling. The less a crystal screens, the more exact exchange it needs. In our tests against 125 nonmagnetic solids' measured gaps, HSE06 was mostly nearer where PBE0 gave under 5 eV, which averaged 0.5 too wide. PBE0 was nearer above. Beyond 6.5 eV both fell short. The DFT code gives the levels and the moments, and our own scripts find the band edges among them.", "caveats": ["Spin–orbit coupling, which is left out, may narrow this gap. In our tests on 186 insulators with lead, pooled over methods from PBE and r²SCAN to hybrids and G₀W₀, it took 0.3 eV off the gap in the median, and up to 1.4."]}, "notes": ["The DFT code calculated the crystal as relaxed in r²SCAN+rVV10, with no atom moved, in B3LYP, which has 20% exact exchange at every range, with parameters fitted to molecules."], "structure": {"cell": {"a": 14.4, "b": 4.451, "c": 14.642, "beta": 98.04}, "sites": [["Pb", "2a", 0, 0, 0], ["Pb", "4i", 0.127, 0, 0.4637], ["Pb", "4i", 0.216, 0, 0.7606], ["S", "4i", 0.281, 0, 0.5951], ["I", "4i", 0.1193, 0, 0.2036], ["I", "4i", 0.3633, 0, 0.0645], ["I", "4i", 0.4268, 0, 0.3557]], "relaxed_in": "r²SCAN+rVV10", "starting_structure": "a measured one from the Crystallography Open Database"}, "values": {"band_gap_by_B3LYP_in_eV": 2.88}, "notes_on_the_results": {"notes": ["Band gap (B3LYP): 2.88 eV, direct, at the zone-boundary point k = (1, 0, 0). Spin–orbit coupling, which is left out, may narrow this gap. In our tests on 186 insulators with lead, pooled over methods from PBE and r²SCAN to hybrids and G₀W₀, it took 0.3 eV off the gap in the median, and up to 1.4. r²SCAN+rVV10's own gap is 2.09 eV, and direct. Here k is in the reciprocal axes of the conventional cell."]}, "run_times": {"this_calculation": ["B3LYP single point with band energies (13 atoms, 24 k-points, bands at 5 k-points): 38 s on 16 vCPUs (AMD EPYC)."]}}